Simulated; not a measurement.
{"film": "amorphous InGaZnO₄", "defect": "one added H", "method": "Plane-wave PAW DFT in VASP 6.6.1, with the potentials In_d, Ga_d_GW, Zn, O and H, at 450 eV, in a periodic amorphous cell of about 72 metal atoms, made self-consistent at the one k-point (¼, ¼, ¼). Each run begins with a rough one in PBEsol, which in a charged cell gives a BRMIX warning, as it starts from neutral atoms. Every run is a single point at a structure that r²SCAN relaxed in our DFT code, in a cell that a learned potential had quenched. A defect's structure is a minimum from a search about one site. It needn't be the lowest there, nor its charge the stable one. The cell has one defect for about 100 O, and a uniform background cancels any charge. Its O are matched to the perfect film's by the least movement, which also names any vacant site, and a distance from the defect is from the nearest of that site and its H. r²SCAN and LAK are meta-GGAs, and HSE06 is a screened hybrid. A shift is a core electron's binding energy, as XPS sees it, less its element's mean in the perfect cell. An initial-state shift has no hole, and is that of the depth of r²SCAN's 1s level, for the metals too. A shift with the hole comes from the cost in total energy of taking an electron from one atom's O 1s, In 3d, Ga 2p or Zn 2p shell and out of the cell, while the valence electrons relax, without spin, and the atoms and the other core electrons are held. That cost less the 1s level's depth is set against its mean over eight O, or two atoms of that metal, drawn at random from the perfect cell, and the difference is added to the initial-state shift. A defect's cell is aligned with the perfect one on the levels of the half of the atoms that lie furthest from the defect. The atoms described are any hydroxyl's O, the nearest metal to any H on metal and, where electrons are trapped, the nearby metal or pair of metals whose spheres gain most s electrons in r²SCAN. Beside an H, those must also match the metals that hold the electrons in our DFT code. If that leaves no O or no metal, the most changed one is added, which is that within 4 Å whose 1s level the defect moves most, up or down. In, Ga and Zn count as bonded to O within 2.65, 2.35 and 2.5 Å, and to H within 2.45, 2.2 and 2.25, and H to O within 1.3.", "film's_making": "The film is modelled by 8 cubic, periodic and stoichiometric cells of 168 atoms, with no surface and no hydrogen of their own. A learned potential cooled each from a melt, at 10 K/ps from 1,900 to 700 K, at no pressure. r²SCAN relaxed the cells to zero pressure, though a cube keeps a shear stress of about 1 GPa, and aged them: it put a vacancy (neutral, and +2) or a proton at each O, or a hydride beside each metal atom, relaxed, undid that and relaxed again, and kept any form that was over 0.04 eV lower with no O–O or metal–metal bond. A wider search can still find lower ones. A sputtered or ALD film isn't made so, and its structure may differ.", "known_errors": "An initial-state shift can have the wrong sign beside a defect: in our first 450 or so defects, r²SCAN's hole added 0.4 to 1.0 eV at a hydroxyl, and took 0.3 to 1.0 eV from a metal with trapped electrons, 0.2 ± 0.1 from a hydride's metal and 0.1 ± 0.2 from an O beside a vacancy. Beside a charged defect that was alone, with no free carriers, the shifts would be roughly 0.2 eV higher for each positive charge and lower for each negative one, which can be 100% of them, and that isn't added. The few drawn atoms leave the zero of the shifts with a hole unsure by about 0.04 eV, or 8% of a shift of 0.5 eV. In five defects' cells, a cutoff of 600 eV or four k-points moved r²SCAN's shifts by at most 0.01 eV, or 2% of their mean size. Between gases, such shifts were within about 5% of those of PySCF with all electrons, though each metal had only two or three gases. No larger cell was tried, and no second code has repeated a film.", "lab_check": "Against hydroxyls' measured O 1s shifts in eight crystalline hydroxides and oxyhydroxides, r²SCAN's were 14% (0.16 eV) off on average, mostly too small, which passes our bar of 25%. LAK's and HSE06's were 12% off. In amorphous InGaZnO₄, ZnGa₂O₄ and ZnAl₂O₄, seven separations of O 1s from a metal's line, less the same in that metal's own oxide, were 92% (0.23 eV) off in r²SCAN, which misses that bar, though the sources themselves scatter by 0.1 to 0.3 eV. The shifts of metal–metal bonds in GaSe and InSe had the right sign and were 33% too small, but are too few for a test. No shift at a vacancy or a hydride was checked.", "series": "XPS shifts: added H atoms in amorphous InGaZnO₄", "cell": {"name": "cell 2, site 100", "atoms_with_no_defect": "In24 Ga24 Zn24 O96", "side_Å": 12.93, "film's_density_g/cm³": 5.84}, "charge": "+1", "hydrogen_is": "a hydroxyl", "atoms_within_4_Å_of_the_defect_or_described_below,_by_their_numbers_in_this_cell,_xyz_in_Å": "H 168: 0.00 0.00 0.00; O 119: -0.03 0.90 -0.40; O 74: -0.38 -1.61 0.92; Zn 69: -1.11 0.14 -2.18; Zn 68: -2.20 -0.85 0.89; In 0: 1.55 2.09 0.41; O 154: 0.17 -1.42 -2.23; O 140: -2.32 -1.05 -1.05; In 8: 0.57 -0.91 2.63; In 12: -0.94 -2.81 -0.93; Ga 29: 1.97 -1.73 -1.88; O 90: 1.77 0.87 2.59; O 72: -1.01 0.53 3.14; O 152: 0.12 3.10 1.61; O 164: 2.63 -2.38 -0.29; O 87: 2.78 -0.11 -2.25; O 121: -3.22 0.96 1.23; O 100: -2.15 1.82 -2.26; In 7: -2.79 2.38 -0.32; O 80: 3.52 0.99 0.47; O 81: 1.40 2.95 -1.74; Ga 36: -0.48 2.91 -2.42", "about_this_form": ["The film doesn't go back once this defect is undone, so its changes include a lasting rearrangement."], "atoms": [{"line": "O 1s of atom 119", "is": "a hydroxyl's O", "neighbours_(and_how_many_O_each_metal_has)": "In at 2.14 Å (6 O), Zn at 2.21 Å (6 O); H at 0.981 Å", "from_the_defect_Å": 0.98, "in_the_perfect_film": "Zn at 1.93 Å (4 O), In at 2.06 Å (6 O), In at 2.12 Å (5 O)", "moved_from_there_Å": 0.82, "initial-state_shift_in_r²SCAN_eV": 0.24, "of_which_the_change_from_the_perfect_film_eV": 0.76, "shift_with_the_hole_eV": {"r²SCAN": 0.8, "LAK": 0.99, "HSE06": 0.79}}, {"line": "Zn 2p of atom 68", "is": "the most changed metal within 4 Å", "neighbours": "O at 1.93, 1.95, 1.97 and 2.11 Å; nearest metal Ga at 2.87 Å", "from_the_defect_Å": 2.52, "in_the_perfect_film": "O at 1.85, 1.92, 1.95 and 2.40 Å; nearest metal In at 2.77 Å", "moved_from_there_Å": 0.85, "initial-state_shift_in_r²SCAN_eV": 0.1, "of_which_the_change_from_the_perfect_film_eV": -0.43, "shift_with_the_hole_eV": {"r²SCAN": 0.05, "LAK": 0.05, "HSE06": 0.04}}], "other_atoms_within_4_Å": {"columns": "the atom (and its neighbours), its distance from the defect in Å, its initial-state shift in r²SCAN, and the change in that from the perfect film, in eV", "rows": ["O 74 (In2Zn, was In3Zn) 1.89 -0.01 0.20", "Zn 69 (6 O, was 4 O) 2.45 -0.03 0.13", "In 0 (6 O) 2.63 0.29 0.38", "O 154 (In2GaZn) 2.65 0.24 0.05", "O 140 (In2Zn2) 2.75 -0.42 0.05", "In 8 (5 O) 2.84 0.27 0.38", "In 12 (6 O) 3.10 -0.18 0.07", "Ga 29 (4 O) 3.22 -0.29 0.15", "O 90 (In3Ga) 3.26 0.47 0.36", "O 72 (In2GaZn) 3.34 0.55 0.12", "O 152 (In2Ga) 3.49 -0.30 0.10", "O 164 (InGaZn) 3.56 -0.26 0.18", "O 87 (InGaZn) 3.58 -0.06 0.05", "O 121 (InGaZn2, was InGaZn) 3.58 0.87 0.60", "O 100 (In2GaZn, was InGaZn) 3.61 0.28 0.10", "In 7 (5 O) 3.68 0.63 0.16", "O 80 (InGaZn2) 3.68 0.22 0.13", "O 81 (In2GaZn) 3.70 0.49 0.01", "Ga 36 (5 O) 3.81 0.29 0.19"]}, "initial-state_shifts_in_r²SCAN_of_the_cell's_95_O_other_than_a_hydroxyl's": {"mean_change_from_the_perfect_film_of_the_12_within_4_Å_eV": 0.16, "greatest_eV": {"here": 0.87, "at_the_same_sites_in_the_perfect_film": 0.64}, "number_over_+0.8_eV": {"here": 2, "at_the_same_sites_in_the_perfect_film": 0}}, "rough_addition_to_the_shifts_beside_the_defect_if_it_were_alone,_with_no_background_or_free_carriers,_as_a_point_charge_in_the_film's_calculated_static_permittivity_eV": 0.2, "mean_seconds_for_one_hole_on_16_vCPUs,_with_the_last_two_starting_from_r²SCAN's_orbitals": {"the start in PBEsol": 286, "r²SCAN": 490, "LAK": 678, "HSE06": 3047}, "run_times": ["r²SCAN ground state, with core levels and field gradients, in VASP, 2 runs (168 to 169 atoms): 955 to 1,333 s each on 16 vCPUs (AMD EPYC).", "single points with a core hole in r²SCAN, then LAK, then HSE06, in VASP, 2 runs (169 atoms): 4,077 to 4,929 s each on 16 vCPUs (AMD EPYC, Intel Xeon).", "LAK ground state, with core levels and field gradients, in VASP (169 atoms): 992 s on 16 vCPUs (AMD EPYC).", "HSE06 ground state, with core levels and field gradients, in VASP (169 atoms): 3,821 s on 16 vCPUs (AMD EPYC)."]}